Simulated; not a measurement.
{"formula": "La2ScSnO", "space_group": "P4/mmm", "property": "magnetic ground state among collinear orders", "method": {"name": "r²SCAN", "program": "dft", "known_error": "On metals with no moment on V to Ni or in an f shell in our tests, it told rightly whether a magnet has a net moment or is an antiferromagnet in 4 of 7, gave moments to 7 of 18 that have no magnetic order, and made weak magnets' moments several times too large. Its competing phases and elements may have used any of our builds. Put on one zero, their energies agreed within 0.13 meV per atom in nine of ten, but about one magnetic run in fifty ended in another state."}, "notes": ["The moments are spins alone, and a site's is that within a sphere whose radius is about 0.4 of its atom's shortest bond.", "The values with spin–orbit coupling rest on a further run, with no atom moved and the spins started along c. All the others leave it out."], "caution": "Some of these results are doubtful; see the notes after them.", "values": {"magnetic_order": "antiferromagnetic", "kind_of_order_is_decided_in_this_method": true, "net_moment_μB_per_formula_unit": 0.0, "site_moments_μB": {"Sc": [0.18, -0.18]}, "with_spin_orbit": {"sizes_of_spin_moments_μB": {"Sc": 0.16}}, "without_it_on_the_same_k_points": {"sizes_of_spin_moments_μB": {"Sc": 0.16}}, "list_of_orders": [{"order": "the ground state's order (spins opposed in all of the Sc–Sc pairs at 4.36 Å)", "energy_meV_per_magnetic_atom": -8.4}, {"order": "no moments", "energy_meV_per_magnetic_atom": 0}]}, "structure": {"cell": {"a": 5.216, "c": 4.341}, "sites": [["La", "2e", 0, 0.5, 0.5], ["Sc", "1a", 0, 0, 0], ["Sn", "1c", 0.5, 0.5, 0], ["O", "1b", 0, 0, 0.5]], "relaxed_in": "r²SCAN", "starting_structure": "a calculated one from the Alexandria database"}, "ground_state": {"method": "r²SCAN", "program": "dft", "energy_above_hull_meV_per_atom": 107}, "notes_on_the_results": {"notes": ["By their coarse meshes of k-points, the list's energies can be several meV off.", "Spins are opposed in all of the Sc–Sc pairs at 4.34 Å and in all at 5.22 Å. The spins form alternating (111) layers, 2.8 Å apart. The pairs that O bridges at over 140° are Sc–O–Sc at 4.34 Å (180°), all opposed. Only some starts reach its moments, and DFT often gives such a metal moments that the real one lacks, so this one's may not be real.", "This is the lowest state found from nine collinear starts. The list's distances and energies, per Sc, are from rougher runs with fewer k-points, on the structure relaxed from parallel spins. With the two compared states relaxed and with the full k-points, this state lies 4.8 meV per Sc below the state without moments."]}}